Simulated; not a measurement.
{"formula": "Sc3Pt7Si4", "space_group": "C2/m", "property": "electric field gradients and quadrupole couplings", "method": {"name": "r²SCAN", "program": "dft", "known_error": "These runs use's own PAW data, which differ from the ground state's."}, "notes": ["The gradients are for atoms at rest. Vzz is the tensor's principal value of largest size. A coupling is the size of eQVzz/h, for the isotope's tabulated quadrupole moment Q (Stone, IAEA, INDC(NDS)-0833, 2021). A site's number counts its element's sites in the structure's order.", "Spin–orbit coupling is left out, which can move the gradients at and beside Pt. In our tests it moved some heavy elements' by next to nothing, and Bi's in Bi₂Se₃ by over half."], "caution": "Some of these results are doubtful; see the notes after them.", "structure": {"cell": {"a": 15.019, "b": 3.904, "c": 9.152, "beta": 124.03}, "sites": [["Sc", "2a", 0, 0, 0], ["Sc", "4i", 0.329, 0, 0.3335], ["Pt", "2c", 0, 0, 0.5], ["Pt", "4i", 0.1689, 0, 0.4225], ["Pt", "4i", 0.3048, 0, 0.9579], ["Pt", "4i", 0.4917, 0, 0.7323], ["Si", "4i", 0.112, 0, 0.8255], ["Si", "4i", 0.3309, 0, 0.731]], "relaxed_in": "r²SCAN", "starting_structure": "a calculated one from the Alexandria database"}, "values": {"sites": {"Sc1": {"Vzz_1e21_V_per_m2": -3.02, "asymmetry": 0.04, "isotope": "45Sc", "quadrupole_coupling_size_MHz": 16.1, "highest_NQR_line_MHz": 3.45}, "Sc2": {"Vzz_1e21_V_per_m2": -0.93, "asymmetry": 0.87, "isotope": "45Sc", "quadrupole_coupling_size_MHz": 4.94, "highest_NQR_line_MHz": 0.972}, "Pt1": {"Vzz_1e21_V_per_m2": -20.3, "asymmetry": 0.36, "Vzz_axis": "at 17° to its shortest bond (to Si)"}, "Pt2": {"Vzz_1e21_V_per_m2": 4.7, "asymmetry": 0.63, "Vzz_axis": "at 83° to its shortest bond (to Si)"}, "Pt3": {"Vzz_1e21_V_per_m2": -12.9, "asymmetry": 0.64, "Vzz_axis": "at 45° to its shortest bond (to Si)"}, "Pt4": {"Vzz_1e21_V_per_m2": -8.66, "asymmetry": 0.0, "Vzz_axis": "at 42° to its shortest bond (to Si)"}, "Si1": {"Vzz_1e21_V_per_m2": 0.77, "asymmetry": 0.68}, "Si2": {"Vzz_1e21_V_per_m2": -2.53, "asymmetry": 0.82}}}, "ground_state": {"method": "r²SCAN", "program": "dft", "energy_above_hull_meV_per_atom": 27, "magnetic_order": "none"}, "notes_on_the_results": {"notes": ["By Löwdin's projections in the DFT code, Pt1's d orbitals hold 9.01 electrons, and dxy + dx²−y² − (dxz + dyz)/2 − dz² is +0.16, with z along the axis of Vzz; Pt3's d orbitals hold 9.00 electrons, and dxy + dx²−y² − (dxz + dyz)/2 − dz² is +0.03, with z along the axis of Vzz; Pt4's d orbitals hold 8.98 electrons, and dxy + dx²−y² − (dxz + dyz)/2 − dz² is +0.02, with z along the axis of Vzz. These counts move charge from anions to cations, so they compare only between sites with like neighbours, and to about 0.03 electron. A positive imbalance makes Vzz more positive, but uneven p orbitals, which aren't counted, often outweigh it.", "The gradient at Pt1, Pt2, Pt3 and Pt4 is what is left of large parts that cancel.", "At Sc1, Sc2, Si1 and Si2, a coarser mesh of k-points may change the gradient by up to a quarter, or by 0.04 × 10²¹ V/m² where it is small.", "We haven't compared a gradient at Pt1, Pt2, Pt3 and Pt4 with measurement, so the known error doesn't cover it.", "Where the asymmetry is near 1, Vzz's sign and axis say little."]}, "run_times": {"this_property": ["r²SCAN single point with electric field gradients (14 atoms, 960 k-points): 36 s on 16 vCPUs (Intel Xeon).", "r²SCAN single point with electric field gradients on a coarser k-mesh as a check (14 atoms, 432 k-points): 90 s on 4 vCPUs (Intel Xeon).", "r²SCAN single point (14 atoms, 432 k-points): 25 s on 16 vCPUs (AMD EPYC).", "Together these used 22 vCPU-minutes."]}}